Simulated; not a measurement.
{"formula": "ZrCu2Zn3", "space_group": "P6_3/mmc", "property": "relaxed structure and formation energy", "method": {"name": "r²SCAN", "program": "dft", "known_error": "On alloys and other crystals with few anions or none in our tests, it missed measured formation enthalpies by 0.05 eV per atom and volumes by 1.5% on average. Its competing phases and elements may have used any of our builds. Put on one zero, their energies agreed within 0.13 meV per atom in nine of ten, but about one magnetic run in fifty ended in another state."}, "notes": ["A learned potential took the relaxation's first steps, and DFT finished it. No distortion of lower symmetry was looked for, except any that an order of spins or orbitals brings, so the crystal may be unstable against one.", "The hull is built from a list of measured and predicted phases of these elements, in the same method. Most of those were relaxed by a learned potential and then loosely by DFT, which in a few left the potential's cell as it was.", "In our tests the cohesive energies of 22 transition metals missed by 0.4 eV per atom on average, and a compound carries its elements' errors in proportion.", "The states at the Fermi level are averaged over about 0.1 eV.", "A label such as Zn1 counts that element's sites, in the structure's order.", "The formation energy is relative to ω-Zr (lower in r²SCAN than its usual form), fcc Cu and hcp Zn."], "structure": {"cell": {"a": 4.171, "c": 11.657}, "sites": [["Zr", "2b", 0, 0, 0.25], ["Cu", "4f", "1/3", "2/3", 0.1361], ["Zn", "2a", 0, 0, 0], ["Zn", "4f", "1/3", "2/3", 0.5901]], "relaxed_in": "r²SCAN", "before_relaxation": {"source": "a calculated one from the Alexandria database", "space_group": "P6_3/mmc", "cell": {"a": 4.251, "c": 11.682}, "sites": [["Zr", "2b", 0, 0, 0.25], ["Cu", "4f", "1/3", "2/3", 0.1337], ["Zn", "2a", 0, 0, 0], ["Zn", "4f", "1/3", "2/3", 0.6005]]}}, "values": {"formation_energy_eV_per_atom": -0.197, "energy_above_hull_meV_per_atom": 45, "cohesive_energy_eV_per_atom": 3.18, "band_gap_eV": 0.0, "states_at_fermi_level_per_eV_per_atom": 0.38, "unenhanced_sommerfeld_coefficient_mJ_per_K2_per_mol_of_atoms": 0.89, "density_g_per_cm3": 7.84, "volume_Å3_per_atom": 14.63, "magnetic_order": "none", "dimensions_of_bonding": 3, "is_polar": false, "nearest_neighbours_Å": {"Cu–Zn": 2.47, "Zn–Zn": 2.63, "Zr–Cu": 2.75}, "neighbours": {"Zr": "6 Cu at 2.75 Å and 8 Zn (2 at 2.91 and 6 at 3.05 Å)", "Cu": "7 Zn (3 at 2.47, 1 at 2.64 and 3 at 2.88 Å), 1 Cu at 2.65 Å and 3 Zr at 2.75 Å", "Zn1": "6 Zn at 2.63 Å, 6 Cu at 2.88 Å and 2 Zr at 2.91 Å", "Zn2": "4 Cu (3 at 2.47 and 1 at 2.64 Å), 3 Zn at 2.63 Å and 3 Zr at 3.05 Å"}, "lowest_mixture_of_other_formulas": [{"formula": "Zr6Cu7Zn16", "space_group": "Fm-3m", "share_of_atoms": 0.795, "formation_energy_eV_per_atom": -0.281, "structure_is_from": "the Materials Project"}, {"formula": "Cu3Zn", "space_group": "Pm-3m", "share_of_atoms": 0.177, "formation_energy_eV_per_atom": -0.076, "structure_is_by_analogy": true}, {"formula": "ZrCu4Zn8", "space_group": "I4/mmm", "share_of_atoms": 0.027, "formation_energy_eV_per_atom": -0.193, "structure_is_from": "Alexandria"}], "energy_above_that_mixture_meV_per_atom": 45}, "notes_on_the_results": {"notes": ["Another structure of this formula, one from Alexandria in space group P6/mmm, lies 43 meV per atom below the crystal. That structure has a formation energy of −0.240 eV per atom and 14.5 Å³ per atom, and is listed with 6 atoms in its primitive cell. On its own mesh of k-points, that structure's gap is zero in r²SCAN.", "No lower state came from starting with parallel or opposed spins."]}, "run_times": {"relaxation_and_ground_state": ["The learned potential PET-MAD, first guess at the structure, which DFT may not use (12 atoms): 12 s on 4 vCPUs (Intel Xeon).", "r²SCAN single point, 9 runs (12 atoms): from 11 s (243 k-points, light settings) to 49 s (243 k-points, spin-polarised, light settings) on 4 vCPUs (Intel Xeon), summing to 4.0 min.", "r²SCAN single point, 3 runs (24 atoms, spin-polarised, light settings): from 24 s to 44 s (both of those: 150 k-points) on 16 vCPUs (Intel Xeon), summing to 94 s.", "r²SCAN relaxation (12 atoms, 324 k-points, 7 steps): 15 s on 16 vCPUs (Intel Xeon).", "r²SCAN single point with band energies (12 atoms, 400 k-points, bands at 128 k-points): 16 s on 16 vCPUs (Intel Xeon).", "Together these used 50 vCPU-minutes."]}}